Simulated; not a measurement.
{"property": "capture of carriers at a defect's level", "host": "wurtzite GaN", "formula": "GaN", "space_group": "P6_3mc", "defect": "B on a site of Ga next to Mg on a site of Ga", "symbol": "B_Ga–Mg_Ga", "level": "(0/-1)", "series": ["Capture at the levels of B_Ga–Mg_Ga in wurtzite GaN", "Capture at the (0/-1) level of B_Ga in wurtzite GaN, alone and with a neighbouring defect", "Capture at the (0/-1) level of Mg_Ga in wurtzite GaN, alone and with a neighbouring defect"], "method": "Every value is calculated by DFT, and not measured, in our plane-wave PAW DFT code. Each is under its method's name: the screened hybrid HSE06; DD-r²SCAN, which is r²SCAN with a share of 1/ε∞ = 0.184 of unscreened exact exchange; the middle-range hybrid HISS; or plain r²SCAN, whose gap is too narrow. The cell has 156 sites, on r²SCAN's lattice, with one mean-value k-point and smooth cutoffs centred on 480 eV (HSE06 and HISS) and 510 eV (DD-r²SCAN and r²SCAN). Each charge's start came from a search of many sites, shapes and spins in r²SCAN and HSE06, on an earlier build. HSE06 relaxed those starts. To find two states that a downhill path joins, one charge's structure is then given the other charge and relaxed. Each method relaxed both states at those spins, and followed each along the line through the minima, with closed shells kept unpolarised. Lower electronic states were searched for at both minima's structures, and not at the other points. The points take a looser SCF tolerance than the default, which moved a test's energy by under 0.2 meV. Where the carrier leaves its orbital on the defect, the difference of the two curves is extended as a straight line. Levels have Kumagai and Oba's correction (Phys. Rev. B 89, 195205), and count from that method's own band edges. The ions beyond the cell are added, as a second vibration that a point charge displaces, to the relaxation energies, Huang–Rhys factors, light, barriers and cross-sections. Cross-sections follow Alkauskas, Yan and Van de Walle (Phys. Rev. B 90, 075202), on each method's anharmonic curves. All take HSE06's electron–phonon coupling with the bands within 26 meV of the edge, uncorrected for the cell's charge, and a point charge's Sommerfeld factor at HSE06's harmonic mean mass. That analysis is by our own code. There is no spin–orbit coupling, dispersion term, vibrational entropy or narrowing of the gap by vibrations.", "lab_check": {"result": "This kind missed most of the marks that were set before it was compared with measurements. Only its levels passed. The figures are HSE06's, mostly for Si, Ge and GaN, and no gate oxide or silicon nitride was checked.", "levels": "Passed in HSE06 and DD-r²SCAN, and missed in the other two. 55 of 57 were found, and missed by 0.13 eV on average (10% of the gap), and by up to 0.67. DD-r²SCAN's missed by 0.13, HISS's by 0.18 and r²SCAN's by 0.28. Differences within a host missed by 0.14 eV, which is 90% of their mean size, though those over 0.2 eV had the right sign in 93% of pairs. The only three in oxides (Ga₂O₃ and ZnO) were all about 0.4 eV too shallow (34 to 71% of their depth). HSE06's gaps of GaN and AlN are 8% too narrow, and the other hybrids' 5 to 16% too wide. Oxides' gaps may be further off.", "relaxation_energies": "Missed. 20 were too large by 0.17 eV on average (53% of the measured mean), as an offset and not a factor, and the other hybrids' were larger still. In GaN about 0.07 eV of that comes from how the measured ones are defined. Changes within a host were good to 28%, and those over 0.1 eV had the right sign in 96% of pairs. Ten phonon energies were 37% too low, largely as they leave out the ions beyond the cell.", "light": "Missed. All 16 energies were too low, by 0.45 eV on average (17%; DD-r²SCAN's missed by 12% and HISS's by 11%) and by up to 1.3 in ZnO, though changes over 0.2 eV within a host all had the right sign. Ten widths in GaN were within 11% on average, but their order was unreliable.", "cross_sections": "Missed badly. 30 of 44 got a value. The 16 that release under three times their relaxation energy were off by a median factor of 10, and by up to 10⁵. The other 14 were off by a median factor of about 6,000, and by up to 10¹⁰ or more, nearly all too low, as were all 7 at attractive centres.", "barriers": "Missed. The cross-sections' own had a value for only 11, which missed by 0.02 eV on average, or as much as their size. Of the 16 classical barriers on the curves, 8 were under 0.1 eV, and the rest were 0.12 to 2.3 eV. So a high barrier or a small cross-section here doesn't show that the real capture is slow."}, "known_error": "A random sample, of 69 levels of 25 defects, was repeated in HSE06 in a cell about twice as large, at one k-point. In gaps over 2 eV the levels moved by 0.3% of the gap on average, the relaxation energies by 1.5% of their mean and the barriers by 5% of theirs. In narrower gaps those were 1.3%, 7% and 27%, the last mostly in a few cases. Cross-sections typically moved under twofold, but at worst by over 10⁵ (in Ge). By the later, fuller set of those repeats, about one in nine distances between the minima, and one in seven Huang–Rhys factors, moved by 10% or more. Searching 26 crossings in all coordinates changed their barriers by about 20% of their mean, and lowered 5 by over 0.1 eV. In a small cell, VASP's HSE06 repeated 172 sums of the two relaxation energies to 0.3% of their mean in the wider gaps, and to 0.5% in the narrower. In one more it ended in another electronic state, and was 55% higher. A barrier that rests on an extended curve is rough. Searching 61 defects again, with three times the random moves, found a lower state at 7 of their 183 stable charges (4%).", "definitions": "Q is the mass-weighted distance along the straight line from the higher charge's minimum (x = 0) to the lower's (x = 1). A charge's relaxation energy is its energy at the other's structure above its own minimum. Its phonon energy is from the cell's curvature along Q about that minimum, and its Huang–Rhys factor counts the phonons in its relaxation. A barrier on the curves is the least classical energy at which the two states meet, with the carrier at its band's edge. Tunnelling or a crossing off the line can make a real activation energy far lower, and a repulsive centre's field adds to it. Marcus's is (released − λ)²/4λ, for the mean relaxation energy λ, where the two are within twofold. A capture is inverted if it releases more than the final charge's relaxation energy. Light's energies are vertical ones, between the level and that band's edge. They're given where they lie in the gap and both charges keep the carrier on the defect, and don't show that it glows. A width is at half height, for a Gaussian. It takes one vibration along the line for all those in the cell, and so is narrower than they would give wherever soft and stiff ones both take part. A cross-section is for direct capture by many phonons alone, into one final structure, and is the coefficient over √(3kT/m), with the density-of-states mass. It leaves out capture through excited or hydrogen-like states, other vibrations, Auger capture and light, so a real one can be far larger. The carrier is taken to be in its band, though many oxides trap holes by themselves. A host's atom between the sites, with an empty site beside it, has sometimes just swung aside by about 1 Å, with its bonds whole. A small v is a vacancy.", "notes_with_values_in_HSE06_unless_they_name_another_method": ["Some of these results are doubtful; see the notes after them."], "band_gap_eV": {"HSE06": 3.21, "DD-r²SCAN": 3.69, "HISS": 4.06, "r²SCAN": 2.36}, "level_above_valence_band_eV": {"HSE06": 0.6, "DD-r²SCAN": 1.0, "HISS": 1.2, "r²SCAN": 0.13}, "distance_between_the_minima_u½Å": {"HSE06": 4.2, "DD-r²SCAN": 4.22, "HISS": 4.34, "r²SCAN": 4.0}, "longest_move_of_an_atom_Å": {"HSE06": 0.58, "DD-r²SCAN": 0.58, "HISS": 0.6, "r²SCAN": 0.56}, "part_of_each_relaxation_energy_from_ions_beyond_the_cell_eV": 0.14, "states": [{"charge": 0, "net_spin_μB": 1, "structure_in_HSE06": "One B lies 0.55 Å from a 4-fold site of Ga, with 3 N at 1.48 to 1.55 Å. One Mg lies on a 4-fold site of Ga, with 4 N at 2.03 to 2.13 Å. Those two atoms are 3.18 Å apart.", "relaxation_is_a_rough_one_from_an_extended_curve_in": "HSE06, DD-r²SCAN, HISS and r²SCAN", "relaxation_energy_eV": {"HSE06": 1.47, "DD-r²SCAN": 1.7, "HISS": 2.07, "r²SCAN": 0.83}, "phonon_energy_meV": {"HSE06": 35, "DD-r²SCAN": 37, "HISS": 38, "r²SCAN": 33}, "Huang_Rhys_factor": {"HSE06": 39.0, "DD-r²SCAN": 44.0, "HISS": 53.0, "r²SCAN": 22.0}}, {"charge": -1, "net_spin_μB": 0, "structure_in_HSE06": "One B lies on a 4-fold site of Ga, with 4 N at 1.59 to 1.70 Å. One Mg lies on a 4-fold site of Ga, with 4 N at 2.03 to 2.10 Å. Those two atoms are 3.12 Å apart.", "relaxation_energy_eV": {"HSE06": 1.21, "DD-r²SCAN": 1.15, "HISS": 1.16, "r²SCAN": 1.08}, "phonon_energy_meV": {"HSE06": 53, "DD-r²SCAN": 50, "HISS": 51, "r²SCAN": 51}, "Huang_Rhys_factor": {"HSE06": 22.0, "DD-r²SCAN": 21.0, "HISS": 22.0, "r²SCAN": 20.0}}], "electron_capture": {"reaction": "B_Ga–Mg_Ga(0) + e⁻ → B_Ga–Mg_Ga(-1)", "centre": "neutral", "energy_released_eV": {"HSE06": 2.61, "DD-r²SCAN": 2.69, "HISS": 2.86, "r²SCAN": 2.24}, "barrier_on_the_curves_eV": {"HISS": "over 2.5"}, "Marcus's_barrier_eV": {"HSE06": 0.3, "DD-r²SCAN": 0.28, "HISS": 0.24, "r²SCAN": 0.43}, "emitted_light_eV": {"HSE06": 1.4, "DD-r²SCAN": 1.55, "HISS": 1.7, "r²SCAN": 1.16}, "its_width_at_0_K_eV": {"HSE06": 0.35, "DD-r²SCAN": 0.35, "HISS": 0.35, "r²SCAN": 0.35}, "doubts_on_the_cross_section": "The coupling along the line is very weak, as it is where symmetry forbids it, so other vibrations, or a band just past the edge, may carry the capture.", "direct_multiphonon_cross_section_at_300_K_cm²": {"HSE06": "under 1e-24", "DD-r²SCAN": "under 1e-24", "HISS": "under 1e-24", "r²SCAN": "under 1e-24"}, "in_HSE06": {"coupling_eV_per_u½Å": 0.0021, "coupling_taken_at": "B_Ga–Mg_Ga(0)", "Sommerfeld_factor_at_300_K": 1.0}}, "hole_capture": {"reaction": "B_Ga–Mg_Ga(-1) + h⁺ → B_Ga–Mg_Ga(0)", "centre": "attractive", "energy_released_eV": {"HSE06": 0.6, "DD-r²SCAN": 1.0, "HISS": 1.2, "r²SCAN": 0.13}, "barrier_rests_on_an_extended_curve_in": "HSE06, DD-r²SCAN, HISS and r²SCAN", "Marcus's_barrier_eV": {"HSE06": 0.1, "DD-r²SCAN": 0.03, "HISS": 0.03, "r²SCAN": 0.18}, "absorbed_light_that_frees_the_carrier_eV": {"HSE06": 1.81, "DD-r²SCAN": 2.14, "HISS": 2.36, "r²SCAN": 1.21}, "doubts_on_the_cross_section": "An attractive centre often captures much faster through its hydrogen-like states.", "direct_multiphonon_cross_section_at_300_K_cm²": {"HSE06": 1.6e-16, "DD-r²SCAN": 8.6e-15, "HISS": 2.8e-15, "r²SCAN": 3.9e-17}, "its_range_among_the_hybrids_in_decades": 1.7, "in_HSE06": {"coupling_eV_per_u½Å": 0.053, "coupling_taken_at": "B_Ga–Mg_Ga(0)", "Sommerfeld_factor_at_300_K": 12.0, "coefficient_at_300_K_cm³_per_s": 1.6e-09, "cross_section_cm²": {"150 K": 4.9e-19, "450 K": 1.5e-15}, "its_activation_energy_near_300_K_eV": 0.17}}, "agreement_between_methods": {"the_level_lies": {"in the gap's lower half": "HSE06, DD-r²SCAN, HISS and r²SCAN"}, "the_lower_barrier_on_the_curves_is": {"the hole's": "HSE06, DD-r²SCAN, HISS and r²SCAN"}, "the_electron's_capture_is": {"inverted": "HSE06, DD-r²SCAN, HISS and r²SCAN"}, "the_hole's_capture_is": {"not inverted": "HSE06, DD-r²SCAN, HISS and r²SCAN"}, "range_of_λ_among_the_hybrids_as_percent_of_its_mean": 19}, "atoms_in_HSE06": {"orbital_that_takes_the_carrier": "By Löwdin's projections at x = 0.4 and one k-point, which can make like atoms differ, it has 57% on N7 (mostly p), and 10% on the half of the atoms that is furthest from the defect.", "bonds_and_near_distances_that_change_most_Å_from_0_to_-1": ["N7–B1 2.791 → 1.688", "N3–B1 1.549 → 1.702", "N2–B1 1.530 → 1.669", "N1–B1 1.484 → 1.591", "Ga2–N3 2.072 → 1.982", "Ga1–N7 1.942 → 2.013"], "columns": "atom | place at x = 0, in Å from the defect's middle | move to x = 1, in Å | moments at x = 0 and 1, in μB | Bader charges likewise", "nearest_atoms": ["B1 | -1.01 -1.22 0.08 | 0.44 -0.22 -0.18 | 0.01 0.00 | 2.23 2.17", "Mg1 | 1.01 1.22 -0.08 | 0.01 0.02 -0.01 | 0.00 0.00 | 1.69 1.69", "N1 | -0.70 0.06 -0.60 | 0.08 -0.01 -0.04 | 0.01 0.00 | -2.00 -1.94", "N2 | -1.96 -2.22 -0.58 | 0.04 -0.05 -0.04 | 0.01 0.00 | -1.87 -1.78", "N3 | -0.65 -1.41 1.57 | 0.10 -0.05 0.03 | 0.01 0.00 | -1.86 -1.76", "N4 | 2.72 0.34 -0.74 | 0.00 0.01 0.00 | 0.00 0.00 | -1.80 -1.80", "N5 | 1.04 1.31 1.96 | 0.01 0.00 0.00 | 0.00 0.00 | -1.80 -1.80", "N6 | 1.04 3.18 -0.73 | 0.00 0.02 -0.01 | 0.00 0.00 | -1.80 -1.80", "N7 | 1.29 -2.51 -0.81 | -0.48 0.27 0.18 | 0.73 0.00 | -1.24 -1.77", "Ga1 | 2.72 -1.42 -0.08 | -0.16 -0.01 0.00 | 0.02 0.00 | 1.69 1.67", "Ga2 | 1.00 -2.34 2.40 | 0.01 0.00 0.04 | 0.00 0.00 | 1.68 1.67"]}, "curves_in_HSE06": {"columns": "x | Q in u½Å | the cell's energy in eV above its own minimum, of B_Ga–Mg_Ga(0) | of B_Ga–Mg_Ga(-1). Brackets mark a point that the curve leaves out, as one charge's electrons are changing their state there or before it, and a dash one that wasn't obtained.", "points": ["-0.95 | -3.98 | 2.598 | 4.511", "-0.70 | -2.93 | 1.401 | 3.197", "-0.46 | -1.94 | 0.606 | 2.237", "-0.24 | -1.02 | 0.163 | 1.574", "0.00 | 0.00 | 0.000 | 1.068", "0.20 | 0.84 | 0.100 | 0.779", "0.40 | 1.68 | 0.354 | 0.551", "0.60 | 2.52 | (0.602) | 0.338", "0.80 | 3.36 | (0.543) | 0.125", "1.00 | 4.20 | (0.433) | 0.000", "1.24 | 5.20 | (0.905) | 0.488", "1.37 | 5.76 | (2.082) | 1.687", "1.43 | 6.01 | (3.044) | 2.664"]}, "host_crystal": {"primitive_cell_Å": ["3.1839 0.0000 0.0000", "-1.5920 2.7574 0.0000", "0.0000 0.0000 5.1846"], "supercell_matrix": [[3, -1, 1], [-2, -3, 2], [1, -2, -2]], "nearest_image_Å": 12.6, "means_over_directions_in_r²SCAN": {"optical_permittivity": 5.43, "static_permittivity": 9.95, "mean_longitudinal_optical_phonon_meV": 91}, "masses_of_one_band_and_valley_in_HSE06": {"electron": {"density_of_states": 0.2, "harmonic_mean": 0.2}, "hole": {"density_of_states": 1.4, "harmonic_mean": 0.51}}}, "notes_on_the_results": {"notes_with_values_in_HSE06_unless_they_name_another_method": ["In HSE06 and DD-r²SCAN the carrier changes its orbital on the defect between the minima. The curves keep to one orbital, so barriers beyond that change are less sure.", "In HISS the bound on the electron's barrier holds only on this straight line. Two parabolas with the mean relaxation energy would cross at under half that height, so a bent path may be far lower."]}, "run_times": ["HSE06 relaxation and search for lower electronic states in our DFT code, 3 runs (156 atoms): 22 to 24 s each on one H100.", "HSE06 in our DFT code: both charges' relaxations, the points of both curves, and the searches for lower electronic states (156 atoms): 197 s on one H100.", "HSE06 relaxation of the perfect supercell, and band edges in the primitive cell, in our DFT code (156 atoms): 19 s on one H200.", "HSE06 electron–phonon couplings with the band edges in our DFT code (156 atoms): 88 s on one H100.", "DD-r²SCAN in our DFT code: both charges' relaxations, the points of both curves, and the searches for lower electronic states (156 atoms): 243 s on one H100.", "DD-r²SCAN relaxation of the perfect supercell, and band edges in the primitive cell, in our DFT code (156 atoms): 17 s on one H200.", "HISS in our DFT code: both charges' relaxations, the points of both curves, and the searches for lower electronic states (156 atoms): 239 s on one H100.", "HISS relaxation of the perfect supercell, and band edges in the primitive cell, in our DFT code (156 atoms): 28 s on one H200.", "r²SCAN in our DFT code: both charges' relaxations, the points of both curves, and the searches for lower electronic states (156 atoms): 1,003 s on 32 vCPUs (AMD EPYC 9755).", "r²SCAN relaxation of the perfect supercell, and band edges in the primitive cell, in our DFT code (156 atoms): 12 s on one H200."]}